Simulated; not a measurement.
{"formula": "HfTcRhSn", "space_group": "F-43m", "property": "band gap", "method": {"name": "HSE06, without phonons or spin–orbit coupling, but for the values that name the coupling", "program": "dft", "known_error": "In our tests on 13 compounds of Ru, Rh or Os without moments, to which it gave under 2.3 eV, HSE06's gap was always wider than the measured one, by 0.35 eV on average."}, "notes": ["The change that spin–orbit coupling makes to the gap is from HSE06 made self-consistent with it."], "caution": "Some of these results are doubtful; see the notes after them.", "structure": {"cell": {"a": 6.443}, "sites": [["Hf", "4a", 0, 0, 0], ["Tc", "4c", 0.25, 0.25, 0.25], ["Rh", "4d", 0.75, 0.75, 0.75], ["Sn", "4b", 0.5, 0.5, 0.5]], "relaxed_in": "r²SCAN", "starting_structure": "a calculated one from the Alexandria database"}, "values": {"band_gap_eV": 0.27, "gap_type": "direct", "valence_top_at": "Γ", "conduction_bottom_at": "Γ", "least_direct_gap_eV": 0.27, "band_gap_with_spin_orbit_eV": 0.25, "least_direct_gap_with_spin_orbit_eV": 0.25}, "ground_state": {"method": "r²SCAN", "program": "dft", "energy_above_hull_meV_per_atom": 0, "band_gap_eV": 0.0, "band_gap_with_spin_orbit_eV": 0.0, "magnetic_order": "none"}, "notes_on_the_results": {"notes": ["In so narrow a gap the coupling may have inverted the bands, which this calculation doesn't check.", "The remaining notes are on the crystal's structure and ground state.", "The ground state's bands, in r²SCAN, touch or overlap only slightly, and that functional can close a real gap."]}, "run_times": {"this_property": ["HSE06 single point with band energies, 4 runs (4 atoms, 6×6×6 k-mesh, bands at 2 k-points): 12 to 25 s each on 16 vCPUs, summing to 78 s.", "HSE06+SOC single point with band energies, 4 runs (4 atoms, 6×6×6 k-mesh): from 92 s (bands at 2 k-points) to 2.5 min (bands at 1 k-point) on 16 vCPUs, summing to 8.1 min.", "Together these used 2.5 vCPU-hours."]}}